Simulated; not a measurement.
{"material": "A monolayer of AlGaSeTe₂ (Te–Al–Se–Ga–Te from the bottom), of α-In₂Se₃'s type", "method": "Plane-wave PAW DFT in VASP, with static nuclei and a dipole correction, for a free-standing layer. It's relaxed in r²SCAN+rVV10 at 600 eV and 9×9 k-points, and everything is relaxed again in each of r²SCAN, PBEsol and LDA. In r²SCAN+rVV10, r²SCAN, PBEsol and LDA, in which some of its forms have small gaps, the energies of its path and forms are instead from single points on those structures, with 18×18 k-points. The search's forms have no such points. The polar form's lattice is relaxed. HSE06 gives single points on the r²SCAN+rVV10 structures, at 350 eV and 6×6 k-points. Levels are generalised Kohn–Sham ones, on the mesh and the lines of symmetry, or for HSE06 on its mesh and at the main method's edges and valleys. Spin–orbit coupling is left out unless it's named, and starts with spin were tried in r²SCAN+rVV10. The layer's type of structure is assumed, and it may never have been made in that form. The polar form is tested by shaking it and relaxing it again without symmetry, in one cell. A reversal is the same in every cell, on the polar form's lattice. Its path is a climbing-image elastic band without symmetry, by way of the lowest of several forms that lie midway between the polarities. Any other of those that lies under that band's top gets a band too, and the lowest top, to within 1%, is the barrier. It's tested for a lower way beside it, by its curvatures or, if it's a midway form, by a shake. HSE06's barrier is only the highest of its energies at the summits and wells of r²SCAN+rVV10's path, and not its own saddle's. Real layers switch by nuclei and moving walls, so the barrier gives no coercive field or Curie temperature. The FFT grids are set by hand, so that compared runs share them, and VASP warns wherever one is under its accurate size.", "definitions": "The cell is hexagonal, with 5 atoms. In the polar form the planes are stacked as AbBcA from the bottom, so that the lower metal is fourfold and the upper one sixfold, and reversal swaps those. The polar shift is the middle anion's height over the metals' mean. A metal counts as sixfold if its second distance to that anion is under 1.38 times its first, unless both metals' are over 1.3 times and they have slid over 0.3 of the lattice constant from the stacking AbCaB. The potential's step is the electrostatic potential in the vacuum above less that below, and so is positive where the dipole points up. An electron's vacuum level is that much higher below than above. The polarisation is the dipole per area, which is ε₀ times the step.", "known_errors": ["Against measurements, r²SCAN+rVV10's mean absolute error, as a share of their mean, is 0.4% for lattice constants (16 values; 8% in changes between like cases, with 15 of 16 the right way; mark met); 21% for polar displacements in the types of NbOI₂ and CuInP₂S₆ (8 values, mostly too low; 33% in changes between like cases, with 5 of 5 the right way; mark missed); 5% for the metals' pairing in NbOI₂'s type (3 values, mostly too high; 16% in changes between like cases, with 3 of 3 the right way; mark met); and it's right on whether one cell is polar, antipolar or centred for 17 of 17 compounds (mark met). The marks are our own, and were set beforehand. Nearly all those measurements are of bulk crystals, and some at room temperature. They don't include the lattices of SnS, SnSe, GeS or GeSe, on which the methods differ far more.", "Polarisations and barriers weren't checked against measurements. In an early sample of these monolayers, r²SCAN+rVV10's barriers differ from the RPA's by 4.6% (4 cases, mostly above, and 8% at worst). A barrier depends steeply on the lattice. Repeats with other shakes and four times the search found no lower form, and moved the relaxed barriers by up to 0.2 meV a cell in SnS, GeSe and In₂Se₃, and 2.5 meV (0.9%) in CuInP₂S₆.", "In an early sample, Quantum ESPRESSO differs from VASP by 0.1% (2 cases, mostly below, and 0.8% at worst) in the polarisation, and 3.0% (2 cases, and 47% at worst) in the barrier. Each such percentage is the sum of the differences' sizes over the sum of the values'. A later case can differ by more than the sample's worst.", "Band edges and gaps weren't checked against measurements. These methods' gaps, HSE06's included, are usually under a free layer's quasiparticle gap."], "doubts": ["Some of these results are doubtful; see the notes after them."], "verdict": {"r²SCAN+rVV10": "The polar form is unstable. When shaken it falls by 163.4 meV a cell, to a form whose shift is 0.01 Å in size. So no barrier is given.", "r²SCAN": "The polar form is unstable. When shaken it falls by 194.8 meV a cell, to a form whose shift is 0.01 Å in size. So no barrier is given.", "PBEsol": "The polar form is unstable. When shaken it falls by 373.0 meV a cell, to a form whose shift is 0.45 Å in size. So no barrier is given.", "LDA": "The polar form is unstable. When shaken it falls by 383.7 meV a cell, to a form whose shift is 0.44 Å in size. So no barrier is given.", "methods_agree_on_whether_it_has_a_stable_polar_form": "yes", "lower_forms": "Another form, listed below or met on the path of reversal, lies under it by at least 314 meV a cell in r²SCAN+rVV10, 312 meV a cell in r²SCAN, 377 meV a cell in PBEsol and 387 meV a cell in LDA."}, "form_relaxed_from_a_polar_start": {"r²SCAN+rVV10": {"lattice_A": [4.034], "thickness_A": 6.52, "polar_shift_A": 0.366}, "r²SCAN": {"lattice_A": [4.054], "thickness_A": 6.52, "polar_shift_A": 0.364}, "PBEsol": {"lattice_A": [4.017], "thickness_A": 6.54, "polar_shift_A": 0.389}, "LDA": {"lattice_A": [3.983], "thickness_A": 6.5, "polar_shift_A": 0.389}, "r²SCAN+rVV10_bonds_A": ["Al: 1 Se at 2.31, 3 Te at 2.65", "Ga: 3 Te at 2.70, 3 Se at 2.81"], "polarisation_pC_per_m": {"r²SCAN+rVV10": -8.31, "r²SCAN": -8.01, "PBEsol": -8.02, "LDA": -8.18, "HSE06": -8.36}, "potential's_step_V": {"r²SCAN+rVV10": -0.938, "r²SCAN": -0.904, "PBEsol": -0.906, "LDA": -0.924, "HSE06": -0.944}, "gap_eV": {"r²SCAN+rVV10": 0.838, "r²SCAN": 0.9, "PBEsol": 0.529, "PBEsol with spin–orbit coupling": 0.268, "LDA": 0.463, "HSE06": 1.204}, "valence_and_conduction_edges_against_the_vacuum_above_eV": {"r²SCAN+rVV10": [-5.698, -4.861], "r²SCAN": [-5.728, -4.828], "PBEsol": [-5.407, -4.878], "PBEsol with spin–orbit coupling": [-5.119, -4.851], "LDA": [-5.549, -5.086], "HSE06": [-5.881, -4.677]}, "their_places": {"r²SCAN+rVV10": ["Γ", "M"], "PBEsol with spin–orbit coupling": ["Γ", "0.96 of the way from Γ to M"], "HSE06": ["Γ", "M"]}}, "reversed_form_on_the_same_lattice": {"energy_meV_per_cell": {"r²SCAN+rVV10": -309.4, "r²SCAN": -306.7, "PBEsol": -373.0, "LDA": -383.7, "HSE06": -337.9}, "potential's_step_V": {"r²SCAN+rVV10": 1.453, "r²SCAN": 1.427, "PBEsol": 1.336, "LDA": 1.373, "HSE06": 1.49}, "r²SCAN+rVV10_bonds_A": ["Al: 3 Te at 2.71, 3 Se at 2.77", "Ga: 1 Se at 2.34, 3 Te at 2.65"], "gap_eV": {"r²SCAN+rVV10": 1.035, "r²SCAN": 1.103, "PBEsol": 0.71, "PBEsol with spin–orbit coupling": 0.463, "LDA": 0.645, "HSE06": 1.404}, "valence_and_conduction_edges_against_the_vacuum_above_eV": {"r²SCAN+rVV10": [-4.494, -3.459], "r²SCAN": [-4.558, -3.455], "PBEsol": [-4.292, -3.582], "PBEsol with spin–orbit coupling": [-4.041, -3.579], "LDA": [-4.392, -3.748], "HSE06": [-4.661, -3.257]}, "their_places": {"r²SCAN+rVV10": ["Γ", "M"], "PBEsol with spin–orbit coupling": ["Γ", "M"], "HSE06": ["Γ", "M"]}}, "other_forms'_energies_on_that_lattice_meV_per_cell": {"with sixfold metals and the middle anion centred (AbCaB)": {"r²SCAN+rVV10": 530.45, "r²SCAN": 591.91, "PBEsol": 301.97, "LDA": 271.63, "HSE06": 584.3}, "with one fourfold metal, as in the polar form, but sheared": {"r²SCAN+rVV10": -3.67, "r²SCAN": -5.27}, "polar, but stacked as AbBaC": {"r²SCAN+rVV10": 9.6, "r²SCAN": 8.84, "PBEsol": 12.92, "LDA": 13.88}, "with one metal between sixfold and fourfold": {"LDA": 27.43}}, "other_forms'_energies_on_their_own_lattices_meV_per_cell": {"with sixfold metals and the middle anion centred (AbCaB)": {"r²SCAN+rVV10": 392.25, "r²SCAN": 462.51, "PBEsol": 130.96, "LDA": 92.96}, "with both metals fourfold": {"r²SCAN+rVV10": -181.22, "r²SCAN": -214.39}, "with one fourfold metal, as in the polar form, but sheared": {"r²SCAN+rVV10": -19.59, "r²SCAN": -24.14}, "polar, but stacked as AbBaC": {"r²SCAN+rVV10": 9.55, "r²SCAN": 8.8, "PBEsol": 12.8, "LDA": 13.75}, "with the polarity reversed": {"r²SCAN+rVV10": -314.1, "r²SCAN": -311.8, "PBEsol": -376.9, "LDA": -386.97}, "with sixfold metals and the middle anion off-centre": {"PBEsol": 0.93, "LDA": -13.79}}, "other_forms_in_larger_cells": {"search": "The learned potential PET-MAD relaxed 96 shaken starts in cells of 1×1, 2×1, 1×2, 3×1 and 2×2, on the polar form's lattice. r²SCAN+rVV10 then roughly relaxed its lowest other forms, which can lead back to one that is listed above.", "r²SCAN+rVV10": [{"cell": "1×1", "energy_over_the_polar_form_meV_per_cell": -288.0, "space_group_within_0.1_A": "P3m1", "size_of_its_step_V": 1.45, "thickness_A": 6.47}, {"cell": "2×2", "energy_over_the_polar_form_meV_per_cell": -178.0, "space_group_within_0.1_A": "Cm", "size_of_its_step_V": 0.66, "thickness_A": 6.9}]}, "r²SCAN+rVV10_structure_relaxed_from_a_polar_start": {"cell_A": [[3.4936, -2.017, 0.0], [3.4936, 2.017, 0.0], [0.0, 0.0, 21.0]], "fractional_positions": {"Te": "0.0000 0.0000 0.3447; 0.0000 0.0000 0.6553", "Al": "0.3333 0.3333 0.4048", "Se": "0.3333 0.3333 0.5148", "Ga": "0.6667 0.6667 0.5899"}}, "notes_on_the_results": {"doubts": ["In r²SCAN+rVV10, r²SCAN, PBEsol and LDA the gap closes with no polar shift or at the top, so those energies depend more on the k-mesh."]}, "run_times": ["r²SCAN+rVV10 relaxation in VASP, 9 runs (5 atoms): 251 to 1,705 s each on 8 vCPUs (AMD EPYC, Intel Xeon).", "r²SCAN+rVV10 single point and bands in VASP, 2 runs (5 atoms): 145 to 148 s each on 16 vCPUs (AMD EPYC).", "r²SCAN+rVV10 relaxation in VASP, 15 runs (5 atoms): 257 to 2,509 s each on 16 vCPUs (AMD EPYC, Intel Xeon).", "r²SCAN+rVV10 single points in VASP, 9 runs (5 to 20 atoms): 119 to 496 s each on 16 vCPUs (AMD EPYC, Intel Xeon).", "r²SCAN+rVV10 single points in VASP, 8 runs (5 atoms): 123 to 321 s each on 32 vCPUs (AMD EPYC, Intel Xeon).", "r²SCAN relaxation in VASP, 8 runs (5 atoms): 140 to 502 s each on 8 vCPUs (AMD EPYC, Intel Xeon).", "r²SCAN single point and bands in VASP, 2 runs (5 atoms): 97 to 104 s each on 16 vCPUs (AMD EPYC, Intel Xeon).", "r²SCAN relaxation in VASP, 11 runs (5 atoms): 878 to 1,904 s each on 16 vCPUs (AMD EPYC).", "r²SCAN single points in VASP, 8 runs (5 atoms): 71 to 230 s each on 16 vCPUs (AMD EPYC, Intel Xeon).", "r²SCAN single points in VASP, 7 runs (5 atoms): 130 to 232 s each on 32 vCPUs (AMD EPYC, Intel Xeon).", "PBEsol relaxation in VASP, 22 runs (5 atoms): 56 to 1,847 s each on 8 vCPUs (AMD EPYC, Intel Xeon).", "PBEsol single point and bands in VASP, 2 runs (5 atoms): 64 to 131 s each on 8 vCPUs (AMD EPYC).", "PBEsol single point and bands with spin–orbit coupling in VASP, 2 runs (5 atoms): 214 to 326 s each on 16 vCPUs (AMD EPYC, Intel Xeon).", "PBEsol single points in VASP, 8 runs (5 atoms): 51 to 144 s each on 8 vCPUs (AMD EPYC, Intel Xeon).", "PBEsol single points in VASP, 6 runs (5 atoms): 62 to 177 s each on 32 vCPUs (AMD EPYC, Intel Xeon).", "PBEsol single points in VASP, 2 runs (5 atoms): 62 to 69 s each on 16 vCPUs (Intel Xeon).", "LDA relaxation in VASP, 20 runs (5 atoms): 40 to 1,919 s each on 8 vCPUs (AMD EPYC, Intel Xeon).", "LDA single point and bands in VASP, 2 runs (5 atoms): 70 to 83 s each on 8 vCPUs (AMD EPYC, Intel Xeon).", "LDA single points in VASP, 8 runs (5 atoms): 37 to 139 s each on 8 vCPUs (AMD EPYC, Intel Xeon).", "LDA single points in VASP, 6 runs (5 atoms): 54 to 81 s each on 32 vCPUs (AMD EPYC, Intel Xeon).", "LDA single points in VASP, 2 runs (5 atoms): 79 to 147 s each on 16 vCPUs (AMD EPYC, Intel Xeon).", "HSE06 single point in VASP, 3 runs (5 atoms): 124 to 342 s each on 32 vCPUs (Intel Xeon).", "r²SCAN+rVV10 single points with spin in VASP (5 atoms): 644 s on 8 vCPUs (Intel Xeon).", "a search for other forms with the learned potential PET-MAD (20 atoms): 160 s on 16 vCPUs (Intel Xeon).", "r²SCAN+rVV10 single points in VASP (5 atoms): 137 s on 8 vCPUs (Intel Xeon).", "r²SCAN+rVV10 relaxation in VASP (20 atoms): 1,913 s on 32 vCPUs (AMD EPYC)."]}